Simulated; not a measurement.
{"formula": "Zn3Si4O10(OH)2", "space_group": "P-1", "property": "refractive index and optical absorption", "method": {"name": "r²SCAN+rVV10 by independent particles, moved to HSE06's gap, without excitons, local fields, phonons or spin–orbit coupling", "program": "dft", "known_error": "In our tests on 54 crystals with direct gaps over 1.2 eV, it missed the refractive index measured below the gap by 3% on average, while Abbe numbers were about a quarter too high, and absorption near the edge was often only half the measured."}, "notes": ["Local fields would lower the index and the absorption most for light polarised perpendicular to its layers. In our tests on four layered semiconductors, that index less the one within the layers was 0.2 to 0.6 too high, so a large birefringence may be half the real one, and a small one many times too small or of the wrong sign.", "The remaining notes are on the crystal's structure and ground state.", "The gap in r²SCAN+rVV10 is typically 20 to 30% too narrow, by our tests."], "values": {"refractive_index_at_long_wavelengths": 1.63, "electronic_permittivity": 2.66, "refractive_index_at_589_nm": 1.64, "refractive_index_at_589_nm_by_polarisation": {"perpendicular to the ab plane": 1.64, "at 22° from b": 1.65, "at 52° from a": 1.65}, "birefringence_at_long_wavelengths": 0.009, "birefringence_at_589_nm": 0.01, "abbe_number": 76, "onset_of_direct_absorption_at_1_per_μm_eV": 6.7, "onset_above_band_gap_eV": 0.86, "onset_of_direct_absorption_at_10_per_μm_eV": 7.46, "direct_absorption_at_589_nm_per_μm": 0, "efficiency_of_an_ideal_solar_cell_0.5_μm_thick_by_direct_absorption_percent": 0.0}, "structure": {"cell": {"a": 5.294, "b": 5.295, "c": 9.39, "alpha": 79.89, "beta": 84.07, "gamma": 60.17}, "sites": [["Zn", "1a", 0, 0, 0], ["Zn", "2i", 0.333, 0.3341, -0.0002], ["H", "2i", 0.3394, 0.0644, 0.7805], ["Si", "2i", 0.0117, 0.753, 0.7035], ["Si", "2i", 0.3216, 0.5799, 0.2965], ["O", "2i", 0.0048, 0.701, 0.8792], ["O", "2i", 0.1266, 0.8967, 0.3538], ["O", "2i", 0.1782, 0.3706, 0.356], ["O", "2i", 0.3281, 0.6306, 0.1208], ["O", "2i", 0.3375, 0.0334, 0.8847], ["O", "2i", 0.3472, 0.5773, 0.6459]], "relaxed_in": "r²SCAN+rVV10", "starting_structure": "a guess, made by putting other elements into another crystal's structure, and relaxing or resizing it with learned potentials"}, "ground_state": {"method": "r²SCAN+rVV10", "program": "dft", "energy_above_hull_meV_per_atom": 0, "magnetic_order": "none"}, "notes_on_the_results": {"notes": ["Every transition is moved up by 1.46 eV, which makes the least direct gap 5.83 eV, as in HSE06. That is also its band gap.", "The transition across r²SCAN+rVV10's least direct gap, at Γ, is forbidden or nearly so: its Kane energy 2|p|²/m is under 0.01 eV. The first transition at that point whose mean Kane energy is 1 eV or more lies 1.23 eV higher.", "Direct absorption that is under 1 per μm, but can still matter in a thick piece, begins at the least direct gap of 5.83 eV.", "Some polarisation reaches 1 per μm at 6.55 eV, and at 7.18 eV all of them do, a spread of 0.63 eV. The first polarisation lies at 4° from a and the last perpendicular to the ab plane, 87° apart.", "Up to 13 eV, the mean ε₂, smoothed by 0.1 eV, has a peak of 3.3 at 11.6 eV.", "The onsets share the error of HSE06's gap. In our tests on crystals other than halides to which it gave 4 to 6 eV, HSE06 missed 14 measured band gaps by 0.4 eV on average, nearly always too narrow, and 28 edges of absorption by as much, either way."]}, "run_times": {"this_property": ["HSE06 single point with band energies (21 atoms, 30 k-points, bands at 7 k-points): 31 s on 16 vCPUs (Intel Xeon).", "r²SCAN+rVV10 single point with independent-particle optics (21 atoms, 96 k-points, 24-point k-mesh for the optics, 117 bands, k·p interpolation between the k-points): 20 s on 16 vCPUs (Intel Xeon).", "r²SCAN+rVV10 single point with independent-particle optics (21 atoms, 96 k-points, 1 k-point for the optics, 34 empty bands): 24 s on 16 vCPUs (Intel Xeon).", "Together these used 20 vCPU-minutes."]}}